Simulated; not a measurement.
{"formula": "AgV2(PO4)(P2O7)", "space_group": "C2/c", "property": "magnetic ground state among collinear orders", "method": {"name": "r²SCAN+U (U = 1 eV on V)", "program": "dft", "known_error": "On oxides and halides with a U in our tests, it told rightly whether a magnet has a net moment or is an antiferromagnet in 158 of 184, missed measured ordered moments by 0.3 μB on average, and gave an order to 10 of 11 that really have none. Its competing phases and elements may have used any of our builds. Put on one zero, their energies agreed within 0.13 meV per atom in nine of ten, but about one magnetic run in fifty ended in another state."}, "notes": ["The moments are spins alone, and a site's is that within a sphere whose radius is about 0.4 of its atom's shortest bond.", "In our tests on oxides, the gap in r²SCAN with a U missed measured ones by 0.5 eV on average, and was about as often too wide as too narrow."], "caution": "Some of these results are doubtful; see the notes after them.", "structure": {"cell": {"a": 11.586, "b": 8.568, "c": 8.765, "beta": 114.37}, "sites": [["Ag", "4c", 0.25, 0.25, 0], ["V", "8f", 0.1249, 0.2389, 0.5406], ["P", "4e", 0, 0.9581, 0.25], ["P", "8f", 0.1121, 0.438, 0.215], ["O", "4e", 0, 0.5155, 0.25], ["O", "8f", 0.0552, 0.3311, 0.0648], ["O", "8f", 0.0702, 0.0551, 0.4064], ["O", "8f", 0.1004, 0.1477, 0.7283], ["O", "8f", 0.1876, 0.4276, 0.6927], ["O", "8f", 0.1878, 0.344, 0.3762]], "relaxed_in": "r²SCAN+U (U = 1 eV on V)", "starting_structure": "a calculated one from the Alexandria database"}, "values": {"magnetic_order": "ferromagnetic", "kind_of_order_is_decided_in_this_method": true, "net_moment_μB_per_formula_unit": 4.0, "magnetisation_T": 0.24, "site_moments_μB": {"V": 1.52}, "list_of_orders": [{"order": "parallel spins", "energy_meV_per_magnetic_atom": 0}, {"order": "spins opposed in none of the V–V pairs at 3.26 Å, none at 4.71 Å and all at 4.89 Å", "energy_meV_per_magnetic_atom": 1.2}, {"order": "spins opposed in all of the V–V pairs at 3.26 Å, none at 4.71 Å and none at 4.89 Å", "energy_meV_per_magnetic_atom": 1.4}, {"order": "spins opposed in half of the V–V pairs at 3.26 Å, none at 4.71 Å and all at 4.89 Å", "energy_meV_per_magnetic_atom": 1.6}]}, "ground_state": {"method": "r²SCAN+U", "program": "dft", "energy_above_hull_meV_per_atom": 7}, "notes_on_the_results": {"notes": ["By their coarse meshes of k-points, the list's energies can be several meV off.", "This is the lowest state found from 11 collinear starts. The list's distances and energies, per V, are from rougher runs with fewer k-points, on the structure relaxed from parallel spins. With the full k-points, and relaxed only where that promised a gain, the best other state lies 1.2 meV per V higher. The list leaves out further states, from +2.1 up.", "The electrons with a U may settle in several states, and this is the lowest that a search found in this cell."]}}